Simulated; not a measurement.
{"material": "Zr₂Ga on Si(110)", "family": "metallic compounds on silicon and germanium", "design": {"semiconductor": "Si", "face": "(110)", "contact": "Zr2Ga"}, "name": "Zr₂Ga on Si(110)", "semiconductor": "Si", "semiconductor_face": "(110)", "contact": "Zr2Ga", "contact_structure": "relaxed from COD 1524521", "contact_space_group": "I4/mcm", "spin": "none, so any magnetic order is left out", "terminating_element": null, "segregated_element": null, "method": "Periodic cells of alternating semiconductor and contact, each with two interfaces and its own orientation of the contact, which takes the strain. The learned potential PET-MAD chose each cell's endings and arrangement. Our DFT code then relaxed all but the semiconductor's middle in r²SCAN (PAW, 480 eV). A barrier joins r²SCAN's Fermi level to the bulk's HSE06 band edges through the electrostatic potential in that middle, with spin–orbit coupling in the valence edge. It and the interface energy are means of the cell's two interfaces. The interface energy is against the bulk semiconductor and the strained contact, whose strain energy is the learned potential's, at the chemical potentials given, which are in the middle of any range that is left free, and against the pure element for any added atoms. That with no reservoir has each cell at the potentials that favour it least, of those that the two crystals allow. A relaxation has settled once its forces are under 0.12 eV/Å and the next step promises under 0.03 eV, or once they are under 0.35 eV/Å and two steps have gained under 0.03 eV.", "check_against_measurements": {"summary": "This method failed its comparison with measurements on such contacts. Against published barriers of 12 compound contacts on Si and Ge, half of them sputtered nitrides and most with one reading, it was 0.30 eV off (root mean square). The difference between two contacts was 0.36 eV off, which is worse than the 0.26 eV of predicting none, and had the right sign in only 7 of 18 pairs that differ by 0.2 eV or more. Three of the nitrides, including the worst miss, had an amorphous layer at the interface, which the calculation lacks, but it fails without them too. SiGe and interface energies are unchecked. So these values are this method's, and aren't known to be a real contact's.", "properties": {}}, "notes": ["every interface is clean and at 0 K; the search lets the outer 3 to 4 Å of each crystal mix, which for a reactive metal can take up most or all of the contact, as that may be only 11 Å thick", "the search is short and can miss the lowest arrangement, and the barriers have no image lowering or band bending", "the k-mesh is shifted to leave out the zone's centre, so states at a band's very edge aren't sampled; a negative barrier means that the Fermi level lies in the band, and its size is rough", "VASP supplied the band edges' small steps from the k-mesh to the true extrema, and the spin–orbit shift"], "caution": "Some of these results are doubtful; see the notes after them.", "electron_barrier_eV": 0.29, "hole_barrier_eV": 0.83, "hse06_band_gap_eV": 1.12, "interface_energy_J_per_m2": -0.08, "interface_energy_with_no_reservoir_J_per_m2": 0.33, "values_are": "means over the cells", "cells_without_a_result": 0, "barrier_standard_error_eV": 0.07, "barrier_standard_error_is": "from the 0.14 eV by which such a contact's cells usually scatter", "chemical_potentials_against_the_elements_eV": {"Si": 0.0, "Zr": -0.4, "Ga": -0.81}, "cells": [{"contact_face": "(110)", "contact_strains_percent": [1.4, 0.1], "area_angstrom2": 104.6, "formula": "Ga16Si130Zr52", "electron_barrier_eV": 0.26, "hole_barrier_eV": 0.86, "interface_energy_J_per_m2": -0.22, "rough_electron_barriers_at_the_semiconductors_upper_and_lower_faces_from_the_field_in_its_middle_eV": [0.37, 0.15], "k_mesh": [6, 2, 1], "largest_force_eV_per_angstrom": 0.04, "relaxation_settled": true, "thickest_mixed_layer_angstrom": 1.8, "contact_atoms": 68, "contact_atoms_over_3.6_angstrom_from_the_semiconductors": 39, "structure_from_the_learned_potential": {"lattice_angstrom": [[0.0, 5.44, 0.0], [-19.232, 0.0, 0.0], [7.106, -2.317, 37.662]], "species": ["Zr", "Zr", "Zr", "Zr", "Zr", "Zr", "Zr", "Zr", "Zr", "Zr", "Zr", "Zr", "Zr", "Zr", "Zr", "Zr", "Si", "Si", "Si", "Si", "Si", "Si", "Si", "Si", "Si", "Si", "Zr", "Zr", "Si", "Si", "Si", "Si", "Si", "Si", "Si", "Si", "Si", "Si", "Si", "Si", "Si", "Si", "Si", "Si", "Si", "Si", "Si", "Si", "Si", "Si", "Si", "Si", "Si", "Si", "Si", "Si", "Si", "Si", "Si", "Si", "Si", "Si", "Si", "Si", "Si", "Si", "Si", "Si", "Si", "Si", "Si", "Si", "Si", "Si", "Si", "Si", "Si", "Si", "Si", "Si", "Si", "Si", "Si", "Si", "Si", "Si", "Si", "Si", "Si", "Si", "Si", "Si", "Si", "Si", "Si", "Si", "Si", "Si", "Si", "Si", "Si", "Si", "Si", "Si", "Si", "Si", "Si", "Si", "Si", "Si", "Si", "Si", "Si", "Si", "Si", "Si", "Si", "Si", "Si", "Si", "Si", "Si", "Si", "Si", "Si", "Si", "Si", "Si", "Si", "Si", "Si", "Si", "Si", "Si", "Si", "Si", "Si", "Si", "Zr", "Zr", "Si", "Si", "Si", "Si", "Si", "Si", "Zr", "Si", "Si", "Si", "Zr", "Zr", "Zr", "Si", "Zr", "Zr", "Zr", "Zr", "Zr", "Zr", "Zr", "Zr", "Zr", "Zr", "Zr", "Zr", "Ga", "Ga", "Ga", "Ga", "Ga", "Ga", "Ga", "Ga", "Zr", "Zr", "Zr", "Zr", "Zr", "Zr", "Zr", "Zr", "Zr", "Zr", "Zr", "Zr", "Zr", "Zr", "Zr", "Zr", "Ga", "Ga", "Ga", "Ga", "Ga", "Ga", "Ga", "Ga"], "cartesian_positions_angstrom": [[-4.227, 3.349, -15.61], [-13.867, 3.456, -15.605], [-9.048, 0.715, -15.539], [-18.663, 0.646, -15.562], [-17.13, 3.385, -14.076], [-7.513, 3.416, -14.053], [-2.649, 0.519, -14.081], [-10.606, 3.435, -14.091], [-12.28, 0.837, -14.059], [-0.99, 3.367, -14.113], [-5.823, 0.694, -14.012], [-15.453, 0.673, -14.026], [-4.189, 3.186, -12.708], [-13.82, 3.62, -12.704], [-8.907, 0.768, -12.424], [-18.527, 0.592, -12.441], [-11.408, 4.879, -11.882], [-1.785, 1.922, -11.897], [-4.173, 0.332, -11.856], [-13.812, 1.034, -11.852], [-6.527, 4.681, -11.767], [-16.16, 2.127, -11.776], [-18.753, 3.31, -11.803], [-9.141, 3.496, -11.778], [-16.232, 4.597, -11.713], [-6.606, 2.212, -11.704], [-11.484, 2.258, -10.976], [-1.852, 4.54, -10.978], [-17.147, 1.464, -9.697], [-7.531, 5.349, -9.697], [-9.546, 1.104, -9.56], [-19.162, 0.271, -9.563], [-15.488, 5.241, -9.539], [-5.866, 1.567, -9.533], [-11.484, 5.15, -9.532], [-1.865, 1.673, -9.541], [-13.474, 0.98, -9.464], [-3.85, 0.394, -9.47], [-9.547, 2.591, -7.716], [-19.163, 4.219, -7.72], [-13.491, 2.572, -7.702], [-3.871, 4.237, -7.706], [-17.343, 2.733, -7.719], [-7.73, 4.079, -7.72], [-5.772, 2.854, -7.626], [-15.386, 3.959, -7.628], [-1.906, 2.959, -7.633], [-11.523, 3.848, -7.633], [-13.454, 1.293, -5.746], [-9.613, 1.32, -5.752], [-5.776, 1.39, -5.773], [-1.911, 1.427, -5.795], [-17.307, 1.366, -5.788], [-11.528, -0.064, -5.793], [-7.693, -0.001, -5.785], [-3.839, 0.072, -5.746], [0.004, 0.045, -5.752], [-15.391, -0.024, -5.77], [-11.539, 4.08, -3.846], [-7.693, 4.08, -3.846], [-3.846, 4.08, -3.846], [0.0, 4.08, -3.846], [-15.386, 4.08, -3.846], [-9.616, 2.72, -3.846], [-5.77, 2.72, -3.846], [-1.923, 2.72, -3.846], [-17.309, 2.72, -3.846], [-13.462, 2.72, -3.846], [-9.616, 1.36, -1.923], [-5.77, 1.36, -1.923], [-1.923, 1.36, -1.923], [-17.309, 1.36, -1.923], [-13.462, 1.36, -1.923], [-7.693, 0.0, -1.923], [-3.846, 0.0, -1.923], [-19.232, 0.0, -1.923], [-15.386, 0.0, -1.923], [-11.539, 0.0, -1.923], [-7.693, 4.08, 0.0], [-3.846, 4.08, 0.0], [0.0, 4.08, 0.0], [-15.386, 4.08, 0.0], [-11.539, 4.08, 0.0], [-5.77, 2.72, 0.0], [-1.923, 2.72, 0.0], [-17.309, 2.72, 0.0], [-13.462, 2.72, 0.0], [-9.616, 2.72, 0.0], [-5.77, 1.36, 1.923], [-1.923, 1.36, 1.923], [-17.309, 1.36, 1.923], [-13.462, 1.36, 1.923], [-9.616, 1.36, 1.923], [-3.846, 0.0, 1.923], [-19.232, 0.0, 1.923], [-15.386, 0.0, 1.923], [-11.539, 0.0, 1.923], [-7.693, 0.0, 1.923], [-3.846, 4.08, 3.846], [0.0, 4.08, 3.846], [-15.386, 4.08, 3.846], [-11.539, 4.08, 3.846], [-7.693, 4.08, 3.846], [-1.923, 2.72, 3.846], [-17.309, 2.72, 3.846], [-13.462, 2.72, 3.846], [-9.616, 2.72, 3.846], [-5.77, 2.72, 3.846], [-1.926, 1.299, 5.713], [-17.311, 1.35, 5.765], [-13.464, 1.379, 5.771], [-9.622, 1.379, 5.77], [-5.774, 1.352, 5.766], [0.011, -0.027, 5.775], [-15.392, 0.009, 5.787], [-11.544, 0.023, 5.784], [-7.695, 0.01, 5.786], [-3.866, -0.025, 5.774], [-1.93, 2.658, 7.598], [-9.63, 2.799, 7.652], [-13.462, 2.8, 7.653], [-3.863, 3.98, 7.66], [-19.227, 3.977, 7.662], [-7.68, 4.074, 7.709], [-15.414, 4.07, 7.71], [-17.281, 2.657, 7.719], [-5.811, 2.663, 7.717], [-11.545, 4.159, 7.76], [-1.935, 1.307, 9.483], [-9.538, 1.426, 9.508], [-13.555, 1.425, 9.506], [-3.819, 5.286, 9.601], [-0.048, 5.283, 9.602], [-5.784, 1.26, 9.633], [-17.311, 1.258, 9.637], [-7.698, 5.35, 9.701], [-15.397, 5.348, 9.7], [-11.546, 0.101, 9.744], [-3.962, 2.587, 11.086], [-19.138, 2.579, 11.085], [-16.524, 3.836, 11.644], [-6.586, 3.845, 11.642], [-13.832, 2.52, 11.61], [-9.269, 2.526, 11.611], [-14.037, 5.033, 11.71], [-9.066, 5.041, 11.714], [-1.936, 5.245, 11.831], [-11.553, 1.375, 11.796], [-4.604, 5.298, 11.917], [-18.498, 5.292, 11.915], [-11.549, 4.081, 12.296], [-6.838, 1.188, 12.414], [-16.26, 1.176, 12.418], [-1.93, 2.702, 12.883], [-9.942, 1.055, 13.952], [-13.16, 1.05, 13.953], [-14.861, 3.748, 13.982], [-8.244, 3.759, 13.986], [-5.183, 3.758, 14.056], [-17.927, 3.752, 14.06], [-0.264, 1.087, 14.157], [-3.609, 1.099, 14.156], [-1.938, 3.836, 15.415], [-11.553, 3.792, 15.427], [-6.746, 1.097, 15.495], [-16.362, 1.079, 15.497], [-9.166, 2.439, 16.373], [-4.324, 5.147, 16.463], [-18.798, 2.462, 16.475], [-13.952, 5.139, 16.367], [-9.154, 5.151, 16.372], [-4.308, 2.476, 16.472], [-18.786, 5.133, 16.469], [-13.942, 2.428, 16.371], [-11.553, 1.07, 17.266], [-6.756, 3.805, 17.29], [-1.939, 1.087, 17.357], [-16.357, 3.784, 17.29], [-10.082, 3.796, 18.774], [-5.276, 1.105, 18.819], [-0.463, 3.801, 18.849], [-14.878, 1.051, 18.775], [-8.237, 1.084, 18.787], [-3.41, 3.825, 18.837], [-17.839, 1.077, 18.83], [-13.02, 3.779, 18.762], [-6.762, 3.835, 20.265], [-1.938, 1.111, 20.325], [-16.361, 3.772, 20.264], [-11.552, 1.056, 20.264], [-9.161, 5.155, 21.192], [-4.35, 2.504, 21.202], [-18.767, 5.154, 21.216], [-13.946, 2.408, 21.15], [-9.167, 2.455, 21.182], [-4.348, 5.201, 21.188], [-18.761, 2.451, 21.228], [-13.946, 5.103, 21.165]]}, "structure_relaxed_in_r2scan": {"lattice_angstrom": [[0.0, 5.44, 0.0], [-19.232, 0.0, 0.0], [7.111, -2.382, 37.547]], "species": ["Zr", "Zr", "Zr", "Zr", "Zr", "Zr", "Zr", "Zr", "Zr", "Zr", "Zr", "Zr", "Zr", "Zr", "Zr", "Zr", "Si", "Si", "Si", "Si", "Si", "Si", "Si", "Si", "Si", "Si", "Zr", "Zr", "Si", "Si", "Si", "Si", "Si", "Si", "Si", "Si", "Si", "Si", "Si", "Si", "Si", "Si", "Si", "Si", "Si", "Si", "Si", "Si", "Si", "Si", "Si", "Si", "Si", "Si", "Si", "Si", "Si", "Si", "Si", "Si", "Si", "Si", "Si", "Si", "Si", "Si", "Si", "Si", "Si", "Si", "Si", "Si", "Si", "Si", "Si", "Si", "Si", "Si", "Si", "Si", "Si", "Si", "Si", "Si", "Si", "Si", "Si", "Si", "Si", "Si", "Si", "Si", "Si", "Si", "Si", "Si", "Si", "Si", "Si", "Si", "Si", "Si", "Si", "Si", "Si", "Si", "Si", "Si", "Si", "Si", "Si", "Si", "Si", "Si", "Si", "Si", "Si", "Si", "Si", "Si", "Si", "Si", "Si", "Si", "Si", "Si", "Si", "Si", "Si", "Si", "Si", "Si", "Si", "Si", "Si", "Si", "Si", "Si", "Zr", "Zr", "Si", "Si", "Si", "Si", "Si", "Si", "Zr", "Si", "Si", "Si", "Zr", "Zr", "Zr", "Si", "Zr", "Zr", "Zr", "Zr", "Zr", "Zr", "Zr", "Zr", "Zr", "Zr", "Zr", "Zr", "Ga", "Ga", "Ga", "Ga", "Ga", "Ga", "Ga", "Ga", "Zr", "Zr", "Zr", "Zr", "Zr", "Zr", "Zr", "Zr", "Zr", "Zr", "Zr", "Zr", "Zr", "Zr", "Zr", "Zr", "Ga", "Ga", "Ga", "Ga", "Ga", "Ga", "Ga", "Ga"], "cartesian_positions_angstrom": [[-4.229, 3.378, -15.558], [-13.876, 3.416, -15.556], [-9.047, 0.68, -15.491], [-18.663, 0.673, -15.524], [-17.149, 3.396, -14.067], [-7.532, 3.401, -14.032], [-2.642, 0.544, -14.06], [-10.611, 3.405, -14.037], [-12.273, 0.814, -14.03], [-0.99, 3.389, -14.074], [-5.824, 0.682, -14.013], [-15.453, 0.68, -14.038], [-4.164, 3.194, -12.674], [-13.804, 3.599, -12.67], [-8.904, 0.752, -12.402], [-18.522, 0.605, -12.424], [-11.39, 4.863, -11.861], [-1.757, 1.93, -11.88], [-4.193, 0.356, -11.878], [-13.839, 0.997, -11.87], [-6.524, 4.655, -11.78], [-16.164, 2.143, -11.795], [-18.752, 3.312, -11.782], [-9.14, 3.494, -11.748], [-16.195, 4.632, -11.734], [-6.562, 2.174, -11.717], [-11.46, 2.204, -10.965], [-1.829, 4.589, -10.968], [-17.14, 1.481, -9.72], [-7.53, 5.318, -9.719], [-9.522, 1.124, -9.545], [-19.135, 0.247, -9.551], [-15.5, 5.252, -9.534], [-5.883, 1.543, -9.523], [-11.446, 5.181, -9.532], [-1.827, 1.628, -9.544], [-13.483, 0.991, -9.468], [-3.86, 0.374, -9.475], [-9.554, 2.603, -7.713], [-19.169, 4.204, -7.719], [-13.504, 2.586, -7.706], [-3.884, 4.22, -7.71], [-17.353, 2.716, -7.718], [-7.737, 4.088, -7.716], [-5.786, 2.843, -7.625], [-15.404, 3.963, -7.627], [-1.92, 2.939, -7.643], [-11.539, 3.866, -7.637], [-13.46, 1.298, -5.751], [-9.616, 1.328, -5.75], [-5.777, 1.388, -5.772], [-1.914, 1.419, -5.796], [-17.314, 1.36, -5.786], [-11.532, -0.055, -5.791], [-7.696, 0.004, -5.783], [-3.842, 0.065, -5.751], [-0.0, 0.033, -5.75], [-15.395, -0.024, -5.771], [-11.539, 4.08, -3.846], [-7.693, 4.08, -3.846], [-3.846, 4.08, -3.846], [0.0, 4.08, -3.846], [-15.386, 4.08, -3.846], [-9.616, 2.72, -3.846], [-5.77, 2.72, -3.846], [-1.923, 2.72, -3.846], [-17.309, 2.72, -3.846], [-13.462, 2.72, -3.846], [-9.616, 1.36, -1.923], [-5.77, 1.36, -1.923], [-1.923, 1.36, -1.923], [-17.309, 1.36, -1.923], [-13.462, 1.36, -1.923], [-7.693, 0.0, -1.923], [-3.846, 0.0, -1.923], [-19.232, 0.0, -1.923], [-15.386, 0.0, -1.923], [-11.539, 0.0, -1.923], [-7.693, 4.08, 0.0], [-3.846, 4.08, 0.0], [0.0, 4.08, 0.0], [-15.386, 4.08, 0.0], [-11.539, 4.08, 0.0], [-5.77, 2.72, 0.0], [-1.923, 2.72, 0.0], [-17.309, 2.72, 0.0], [-13.462, 2.72, 0.0], [-9.616, 2.72, 0.0], [-5.77, 1.36, 1.923], [-1.923, 1.36, 1.923], [-17.309, 1.36, 1.923], [-13.462, 1.36, 1.923], [-9.616, 1.36, 1.923], [-3.846, 0.0, 1.923], [-19.232, 0.0, 1.923], [-15.386, 0.0, 1.923], [-11.539, 0.0, 1.923], [-7.693, 0.0, 1.923], [-3.846, 4.08, 3.846], [0.0, 4.08, 3.846], [-15.386, 4.08, 3.846], [-11.539, 4.08, 3.846], [-7.693, 4.08, 3.846], [-1.923, 2.72, 3.846], [-17.309, 2.72, 3.846], [-13.462, 2.72, 3.846], [-9.616, 2.72, 3.846], [-5.77, 2.72, 3.846], [-1.925, 1.293, 5.702], [-17.308, 1.369, 5.769], [-13.462, 1.403, 5.777], [-9.62, 1.404, 5.777], [-5.774, 1.369, 5.769], [0.02, -0.02, 5.778], [-15.388, 0.022, 5.795], [-11.541, 0.054, 5.776], [-7.694, 0.024, 5.794], [-3.87, -0.02, 5.778], [-1.927, 2.657, 7.58], [-9.642, 2.858, 7.638], [-13.441, 2.858, 7.637], [-3.851, 3.999, 7.676], [-19.234, 3.999, 7.678], [-7.669, 4.096, 7.727], [-15.416, 4.094, 7.727], [-17.286, 2.673, 7.732], [-5.8, 2.675, 7.73], [-11.542, 4.235, 7.764], [-1.93, 1.385, 9.525], [-9.542, 1.491, 9.483], [-13.542, 1.491, 9.481], [-3.788, 5.287, 9.658], [-0.07, 5.284, 9.66], [-5.761, 1.244, 9.609], [-17.327, 1.239, 9.609], [-7.756, 5.425, 9.682], [-15.327, 5.427, 9.679], [-11.542, 0.176, 9.762], [-3.981, 2.496, 11.162], [-19.108, 2.492, 11.157], [-16.596, 3.822, 11.736], [-6.508, 3.828, 11.731], [-13.749, 2.477, 11.646], [-9.345, 2.482, 11.648], [-14.064, 4.936, 11.745], [-9.036, 4.946, 11.749], [-1.931, 5.233, 11.818], [-11.547, 1.386, 11.94], [-4.605, 5.306, 11.98], [-18.491, 5.305, 11.986], [-11.547, 4.098, 12.317], [-6.901, 1.137, 12.36], [-16.195, 1.13, 12.361], [-1.922, 2.726, 12.968], [-9.911, 0.99, 13.995], [-13.188, 0.982, 13.991], [-14.897, 3.694, 14.014], [-8.203, 3.701, 14.015], [-5.114, 3.673, 14.092], [-17.989, 3.662, 14.095], [-0.33, 1.005, 14.237], [-3.545, 1.02, 14.228], [-1.935, 3.746, 15.545], [-11.55, 3.727, 15.418], [-6.719, 1.01, 15.49], [-16.384, 1.0, 15.491], [-9.15, 2.364, 16.367], [-4.34, 5.067, 16.488], [-18.775, 2.382, 16.506], [-13.955, 5.074, 16.364], [-9.147, 5.085, 16.364], [-4.328, 2.395, 16.504], [-18.762, 5.055, 16.495], [-13.951, 2.354, 16.362], [-11.55, 1.01, 17.252], [-6.772, 3.733, 17.3], [-1.936, 0.998, 17.388], [-16.335, 3.711, 17.3], [-10.069, 3.73, 18.726], [-5.291, 1.023, 18.804], [-0.453, 3.736, 18.834], [-14.863, 0.996, 18.747], [-8.247, 1.01, 18.758], [-3.412, 3.756, 18.826], [-17.818, 1.01, 18.816], [-13.025, 3.711, 18.716], [-6.751, 3.77, 20.221], [-1.935, 1.033, 20.257], [-16.354, 3.707, 20.222], [-11.55, 0.998, 20.193], [-9.166, 5.09, 21.12], [-4.36, 2.406, 21.154], [-18.764, 5.087, 21.164], [-13.93, 2.356, 21.085], [-9.167, 2.394, 21.114], [-4.336, 5.125, 21.137], [-18.757, 2.375, 21.168], [-13.948, 5.06, 21.103]]}}, {"contact_face": "(100)", "contact_strains_percent": [0.1, -4.4], "area_angstrom2": 104.6, "formula": "Ga18Si131Zr49", "electron_barrier_eV": 0.38, "hole_barrier_eV": 0.73, "interface_energy_J_per_m2": -0.16, "rough_electron_barriers_at_the_semiconductors_upper_and_lower_faces_from_the_field_in_its_middle_eV": [0.52, 0.25], "k_mesh": [6, 2, 1], "largest_force_eV_per_angstrom": 0.096, "relaxation_settled": true, "thickest_mixed_layer_angstrom": 2.6, "contact_atoms": 67, "contact_atoms_over_3.6_angstrom_from_the_semiconductors": 35, "structure_from_the_learned_potential": {"lattice_angstrom": [[0.0, 5.44, 0.0], [-19.232, 0.0, 0.0], [4.924, -2.413, 37.092]], "species": ["Ga", "Ga", "Ga", "Ga", "Ga", "Ga", "Zr", "Zr", "Zr", "Zr", "Zr", "Zr", "Si", "Zr", "Zr", "Zr", "Zr", "Zr", "Si", "Si", "Si", "Si", "Si", "Si", "Si", "Si", "Si", "Si", "Zr", "Si", "Si", "Si", "Si", "Si", "Si", "Si", "Si", "Si", "Si", "Si", "Si", "Si", "Si", "Si", "Si", "Si", "Si", "Si", "Si", "Si", "Si", "Si", "Si", "Si", "Si", "Si", "Si", "Si", "Si", "Si", "Si", "Si", "Si", "Si", "Si", "Si", "Si", "Si", "Si", "Si", "Si", "Si", "Si", "Si", "Si", "Si", "Si", "Si", "Si", "Si", "Si", "Si", "Si", "Si", "Si", "Si", "Si", "Si", "Si", "Si", "Si", "Si", "Si", "Si", "Si", "Si", "Si", "Si", "Si", "Si", "Si", "Si", "Si", "Si", "Si", "Si", "Si", "Si", "Si", "Si", "Si", "Si", "Si", "Si", "Si", "Si", "Si", "Si", "Si", "Si", "Si", "Si", "Si", "Si", "Si", "Si", "Si", "Si", "Si", "Si", "Si", "Si", "Si", "Si", "Si", "Si", "Si", "Si", "Si", "Zr", "Zr", "Si", "Si", "Si", "Si", "Si", "Zr", "Si", "Si", "Si", "Zr", "Zr", "Si", "Zr", "Zr", "Si", "Zr", "Zr", "Zr", "Zr", "Zr", "Zr", "Ga", "Ga", "Ga", "Ga", "Ga", "Ga", "Zr", "Zr", "Zr", "Zr", "Zr", "Zr", "Zr", "Zr", "Zr", "Zr", "Zr", "Zr", "Ga", "Ga", "Ga", "Ga", "Ga", "Ga", "Zr", "Zr", "Zr", "Zr", "Zr", "Zr", "Zr", "Zr", "Zr", "Zr", "Zr", "Zr"], "cartesian_positions_angstrom": [[-17.524, 2.447, -15.375], [-17.52, 5.32, -15.362], [-4.626, 5.278, -14.829], [-4.64, 2.545, -14.805], [-11.338, 2.486, -14.815], [-11.328, 5.211, -14.8], [-0.53, 1.174, -14.214], [-15.59, 3.87, -13.979], [-8.965, 3.836, -13.854], [-7.048, 1.14, -13.836], [-2.265, 3.905, -13.846], [-13.702, 1.132, -13.795], [-18.591, 3.885, -13.592], [-5.633, 3.981, -12.585], [-17.104, 1.226, -12.731], [-12.489, 3.814, -12.498], [-10.186, 1.142, -12.5], [-3.188, 1.233, -12.436], [-0.69, 5.111, -11.866], [-0.59, 2.502, -11.828], [-14.937, 5.132, -11.717], [-7.886, 2.528, -11.596], [-7.927, 5.048, -11.607], [-14.989, 2.639, -11.653], [-5.707, 1.439, -11.562], [-10.048, 3.712, -11.37], [-3.199, 3.913, -11.346], [-12.608, 0.998, -11.288], [-17.519, 3.973, -10.968], [-11.09, 5.199, -9.962], [-17.429, 1.372, -9.8], [-9.352, 1.505, -9.734], [-1.948, 1.537, -9.769], [-13.98, 1.856, -9.675], [-3.65, 5.317, -9.524], [-15.496, 0.092, -9.456], [-0.131, 0.086, -9.495], [-5.636, 1.107, -9.322], [-7.633, 5.416, -9.328], [-17.322, 2.722, -7.789], [-11.5, 4.185, -7.798], [-9.676, 2.705, -7.728], [-1.908, 2.678, -7.692], [-5.697, 2.713, -7.638], [-13.454, 2.878, -7.676], [-19.256, 4.055, -7.684], [-15.416, 4.12, -7.616], [-7.702, 3.941, -7.591], [-3.763, 4.044, -7.58], [-13.452, 1.396, -5.806], [-9.628, 1.357, -5.789], [-5.757, 1.339, -5.741], [-1.894, 1.338, -5.765], [-17.328, 1.39, -5.806], [-11.542, 0.014, -5.8], [-7.698, -0.013, -5.762], [-3.824, 0.012, -5.728], [0.018, -0.014, -5.767], [-15.403, 0.058, -5.736], [-11.539, 4.08, -3.846], [-7.693, 4.08, -3.846], [-3.846, 4.08, -3.846], [0.0, 4.08, -3.846], [-15.386, 4.08, -3.846], [-9.616, 2.72, -3.846], [-5.77, 2.72, -3.846], [-1.923, 2.72, -3.846], [-17.309, 2.72, -3.846], [-13.462, 2.72, -3.846], [-9.616, 1.36, -1.923], [-5.77, 1.36, -1.923], [-1.923, 1.36, -1.923], [-17.309, 1.36, -1.923], [-13.462, 1.36, -1.923], [-7.693, 0.0, -1.923], [-3.846, 0.0, -1.923], [-19.232, 0.0, -1.923], [-15.386, 0.0, -1.923], [-11.539, 0.0, -1.923], [-7.693, 4.08, 0.0], [-3.846, 4.08, 0.0], [0.0, 4.08, 0.0], [-15.386, 4.08, 0.0], [-11.539, 4.08, 0.0], [-5.77, 2.72, 0.0], [-1.923, 2.72, 0.0], [-17.309, 2.72, 0.0], [-13.462, 2.72, 0.0], [-9.616, 2.72, 0.0], [-5.77, 1.36, 1.923], [-1.923, 1.36, 1.923], [-17.309, 1.36, 1.923], [-13.462, 1.36, 1.923], [-9.616, 1.36, 1.923], [-3.846, 0.0, 1.923], [-19.232, 0.0, 1.923], [-15.386, 0.0, 1.923], [-11.539, 0.0, 1.923], [-7.693, 0.0, 1.923], [-3.846, 4.08, 3.846], [0.0, 4.08, 3.846], [-15.386, 4.08, 3.846], [-11.539, 4.08, 3.846], [-7.693, 4.08, 3.846], [-1.923, 2.72, 3.846], [-17.309, 2.72, 3.846], [-13.462, 2.72, 3.846], [-9.616, 2.72, 3.846], [-5.77, 2.72, 3.846], [-1.962, 1.37, 5.776], [-17.29, 1.344, 5.749], [-13.47, 1.343, 5.757], [-9.604, 1.326, 5.738], [-5.771, 1.376, 5.813], [-0.018, 0.066, 5.713], [-15.383, -0.032, 5.818], [-11.543, 0.006, 5.733], [-7.677, -0.009, 5.794], [-3.865, -0.023, 5.81], [-17.364, 2.739, 7.619], [-15.406, 4.029, 7.766], [-0.012, 4.108, 7.544], [-11.546, 4.044, 7.602], [-9.623, 2.719, 7.608], [-7.728, 4.062, 7.726], [-1.901, 2.748, 7.686], [-13.475, 2.707, 7.669], [-5.798, 2.73, 7.775], [-3.862, 4.08, 7.782], [-14.88, -0.493, 9.89], [-13.336, 1.234, 9.47], [-18.021, 1.713, 9.597], [-11.405, 5.425, 9.476], [-5.881, 1.298, 9.654], [-1.16, 1.689, 9.644], [-3.937, -0.006, 9.747], [-9.556, 1.411, 9.558], [-7.744, 5.283, 9.774], [-19.162, 4.994, 9.693], [-16.994, 0.162, 11.461], [-1.967, 0.082, 11.605], [-11.602, 4.141, 11.405], [-4.538, 4.187, 11.645], [-14.471, 1.482, 11.489], [-7.152, 1.676, 11.611], [-9.41, 2.791, 11.57], [-19.102, 2.994, 11.864], [-9.409, 0.037, 11.771], [-2.61, 2.834, 12.099], [-16.362, 2.889, 11.964], [-11.788, 1.437, 12.341], [-7.157, 4.271, 12.586], [-18.92, 0.416, 13.205], [-4.867, 1.472, 12.798], [-14.024, 4.23, 12.588], [-1.358, 4.157, 13.921], [-10.401, 4.138, 13.894], [-8.513, 1.468, 13.945], [-16.893, 4.221, 14.284], [-2.041, 1.443, 14.423], [-3.976, 4.242, 14.299], [-15.058, 1.452, 14.114], [-12.702, 2.814, 14.827], [-6.234, 2.82, 15.06], [-12.681, 0.114, 14.833], [-6.256, 0.147, 15.076], [-19.044, 2.807, 15.39], [-19.093, 0.095, 15.606], [-4.08, 1.468, 16.437], [-16.828, 1.493, 16.411], [-10.466, 1.466, 16.096], [-2.104, 4.145, 16.601], [-14.874, 4.199, 16.186], [-8.48, 4.168, 16.13], [-5.32, 4.194, 17.566], [-18.112, 4.148, 17.722], [-11.641, 4.18, 17.207], [-7.205, 1.478, 17.446], [-0.851, 1.514, 17.776], [-13.637, 1.468, 17.286], [-9.42, 0.092, 18.494], [-3.108, 0.11, 18.843], [-15.834, 0.11, 18.593], [-9.431, 2.828, 18.497], [-3.138, 2.823, 18.864], [-15.815, 2.838, 18.606], [-7.265, 4.164, 19.8], [-0.814, 4.196, 19.947], [-13.548, 4.194, 19.439], [-5.382, 1.433, 19.895], [-18.042, 1.48, 19.85], [-11.683, 1.463, 19.492], [-8.55, 1.455, 20.982], [-2.034, 1.464, 21.164], [-14.815, 1.47, 20.812], [-10.37, 4.181, 20.817], [-4.128, 4.179, 21.165], [-16.799, 4.21, 20.977]]}, "structure_relaxed_in_r2scan": {"lattice_angstrom": [[0.0, 5.44, 0.0], [-19.232, 0.0, 0.0], [4.901, -2.411, 37.04]], "species": ["Ga", "Ga", "Ga", "Ga", "Ga", "Ga", "Zr", "Zr", "Zr", "Zr", "Zr", "Zr", "Si", "Zr", "Zr", "Zr", "Zr", "Zr", "Si", "Si", "Si", "Si", "Si", "Si", "Si", "Si", "Si", "Si", "Zr", "Si", "Si", "Si", "Si", "Si", "Si", "Si", "Si", "Si", "Si", "Si", "Si", "Si", "Si", "Si", "Si", "Si", "Si", "Si", "Si", "Si", "Si", "Si", "Si", "Si", "Si", "Si", "Si", "Si", "Si", "Si", "Si", "Si", "Si", "Si", "Si", "Si", "Si", "Si", "Si", "Si", "Si", "Si", "Si", "Si", "Si", "Si", "Si", "Si", "Si", "Si", "Si", "Si", "Si", "Si", "Si", "Si", "Si", "Si", "Si", "Si", "Si", "Si", "Si", "Si", "Si", "Si", "Si", "Si", "Si", "Si", "Si", "Si", "Si", "Si", "Si", "Si", "Si", "Si", "Si", "Si", "Si", "Si", "Si", "Si", "Si", "Si", "Si", "Si", "Si", "Si", "Si", "Si", "Si", "Si", "Si", "Si", "Si", "Si", "Si", "Si", "Si", "Si", "Si", "Si", "Si", "Si", "Si", "Si", "Si", "Zr", "Zr", "Si", "Si", "Si", "Si", "Si", "Zr", "Si", "Si", "Si", "Zr", "Zr", "Si", "Zr", "Zr", "Si", "Zr", "Zr", "Zr", "Zr", "Zr", "Zr", "Ga", "Ga", "Ga", "Ga", "Ga", "Ga", "Zr", "Zr", "Zr", "Zr", "Zr", "Zr", "Zr", "Zr", "Zr", "Zr", "Zr", "Zr", "Ga", "Ga", "Ga", "Ga", "Ga", "Ga", "Zr", "Zr", "Zr", "Zr", "Zr", "Zr", "Zr", "Zr", "Zr", "Zr", "Zr", "Zr"], "cartesian_positions_angstrom": [[-17.467, 2.451, -15.379], [-17.488, 5.323, -15.354], [-4.602, 5.273, -14.85], [-4.614, 2.531, -14.802], [-11.308, 2.484, -14.805], [-11.313, 5.22, -14.81], [-0.51, 1.184, -14.229], [-15.521, 3.9, -13.985], [-8.989, 3.837, -13.844], [-7.003, 1.122, -13.869], [-2.256, 3.922, -13.874], [-13.663, 1.162, -13.819], [-18.552, 3.858, -13.596], [-5.588, 3.996, -12.596], [-17.074, 1.257, -12.711], [-12.469, 3.844, -12.529], [-10.214, 1.112, -12.487], [-3.207, 1.264, -12.476], [-0.745, 5.091, -11.853], [-0.602, 2.518, -11.82], [-14.908, 5.135, -11.715], [-7.839, 2.531, -11.672], [-7.898, 5.012, -11.617], [-14.965, 2.649, -11.658], [-5.688, 1.446, -11.559], [-10.046, 3.634, -11.312], [-3.126, 3.9, -11.322], [-12.642, 0.975, -11.302], [-17.562, 3.954, -10.982], [-11.126, 5.154, -9.965], [-17.45, 1.376, -9.793], [-9.371, 1.531, -9.75], [-1.99, 1.539, -9.782], [-13.984, 1.849, -9.658], [-3.664, 5.291, -9.502], [-15.506, 0.096, -9.454], [-0.166, 0.1, -9.508], [-5.634, 1.104, -9.313], [-7.657, 5.448, -9.347], [-17.332, 2.698, -7.779], [-11.515, 4.201, -7.787], [-9.696, 2.711, -7.73], [-1.919, 2.667, -7.697], [-5.716, 2.714, -7.633], [-13.45, 2.873, -7.661], [-19.263, 4.046, -7.706], [-15.426, 4.104, -7.623], [-7.723, 3.954, -7.61], [-3.777, 4.031, -7.56], [-13.459, 1.39, -5.798], [-9.631, 1.362, -5.788], [-5.768, 1.339, -5.742], [-1.895, 1.333, -5.768], [-17.336, 1.381, -5.794], [-11.544, 0.021, -5.79], [-7.702, -0.012, -5.77], [-3.831, 0.014, -5.724], [0.013, -0.025, -5.776], [-15.411, 0.048, -5.74], [-11.539, 4.08, -3.846], [-7.693, 4.08, -3.846], [-3.846, 4.08, -3.846], [0.0, 4.08, -3.846], [-15.386, 4.08, -3.846], [-9.616, 2.72, -3.846], [-5.77, 2.72, -3.846], [-1.923, 2.72, -3.846], [-17.309, 2.72, -3.846], [-13.462, 2.72, -3.846], [-9.616, 1.36, -1.923], [-5.77, 1.36, -1.923], [-1.923, 1.36, -1.923], [-17.309, 1.36, -1.923], [-13.462, 1.36, -1.923], [-7.693, 0.0, -1.923], [-3.846, 0.0, -1.923], [-19.232, 0.0, -1.923], [-15.386, 0.0, -1.923], [-11.539, 0.0, -1.923], [-7.693, 4.08, 0.0], [-3.846, 4.08, 0.0], [0.0, 4.08, 0.0], [-15.386, 4.08, 0.0], [-11.539, 4.08, 0.0], [-5.77, 2.72, 0.0], [-1.923, 2.72, 0.0], [-17.309, 2.72, 0.0], [-13.462, 2.72, 0.0], [-9.616, 2.72, 0.0], [-5.77, 1.36, 1.923], [-1.923, 1.36, 1.923], [-17.309, 1.36, 1.923], [-13.462, 1.36, 1.923], [-9.616, 1.36, 1.923], [-3.846, 0.0, 1.923], [-19.232, 0.0, 1.923], [-15.386, 0.0, 1.923], [-11.539, 0.0, 1.923], [-7.693, 0.0, 1.923], [-3.846, 4.08, 3.846], [0.0, 4.08, 3.846], [-15.386, 4.08, 3.846], [-11.539, 4.08, 3.846], [-7.693, 4.08, 3.846], [-1.923, 2.72, 3.846], [-17.309, 2.72, 3.846], [-13.462, 2.72, 3.846], [-9.616, 2.72, 3.846], [-5.77, 2.72, 3.846], [-1.958, 1.367, 5.772], [-17.277, 1.343, 5.741], [-13.467, 1.346, 5.764], [-9.603, 1.326, 5.735], [-5.764, 1.384, 5.816], [-0.008, 0.071, 5.708], [-15.375, -0.035, 5.822], [-11.541, 0.004, 5.736], [-7.672, 0.0, 5.792], [-3.859, -0.02, 5.806], [-17.344, 2.74, 7.604], [-15.4, 4.05, 7.788], [0.005, 4.109, 7.536], [-11.537, 4.034, 7.598], [-9.609, 2.714, 7.611], [-7.731, 4.08, 7.723], [-1.889, 2.754, 7.668], [-13.478, 2.707, 7.686], [-5.788, 2.749, 7.777], [-3.846, 4.096, 7.779], [-14.841, -0.506, 9.926], [-13.306, 1.236, 9.503], [-18.026, 1.696, 9.56], [-11.384, 5.412, 9.476], [-5.859, 1.297, 9.647], [-1.158, 1.692, 9.634], [-3.904, 0.01, 9.732], [-9.557, 1.414, 9.572], [-7.723, 5.292, 9.783], [-19.19, 4.979, 9.689], [-17.022, 0.148, 11.452], [-1.939, 0.103, 11.606], [-11.667, 4.128, 11.406], [-4.536, 4.245, 11.652], [-14.498, 1.422, 11.496], [-7.127, 1.646, 11.63], [-9.388, 2.767, 11.598], [-19.109, 2.997, 11.814], [-9.366, 0.073, 11.826], [-2.616, 2.854, 12.113], [-16.355, 2.872, 11.927], [-11.796, 1.425, 12.36], [-7.138, 4.263, 12.626], [-18.914, 0.411, 13.223], [-4.894, 1.523, 12.862], [-14.034, 4.223, 12.631], [-1.353, 4.16, 13.932], [-10.404, 4.135, 13.893], [-8.448, 1.495, 13.981], [-16.9, 4.181, 14.243], [-2.075, 1.461, 14.437], [-3.959, 4.275, 14.307], [-15.048, 1.457, 14.108], [-12.685, 2.8, 14.855], [-6.21, 2.837, 15.108], [-12.667, 0.115, 14.855], [-6.245, 0.143, 15.11], [-19.088, 2.814, 15.444], [-19.123, 0.097, 15.627], [-4.077, 1.459, 16.465], [-16.821, 1.476, 16.368], [-10.434, 1.454, 16.083], [-2.142, 4.168, 16.627], [-14.883, 4.198, 16.155], [-8.477, 4.175, 16.113], [-5.342, 4.192, 17.605], [-18.094, 4.166, 17.716], [-11.655, 4.181, 17.236], [-7.204, 1.485, 17.444], [-0.867, 1.491, 17.799], [-13.627, 1.454, 17.304], [-9.433, 0.105, 18.445], [-3.134, 0.122, 18.856], [-15.83, 0.098, 18.561], [-9.43, 2.82, 18.446], [-3.134, 2.809, 18.857], [-15.821, 2.837, 18.56], [-7.282, 4.176, 19.766], [-0.818, 4.206, 19.911], [-13.582, 4.189, 19.436], [-5.397, 1.454, 19.867], [-18.048, 1.474, 19.782], [-11.672, 1.484, 19.437], [-8.567, 1.444, 20.93], [-2.047, 1.46, 21.145], [-14.847, 1.47, 20.771], [-10.349, 4.169, 20.744], [-4.138, 4.164, 21.12], [-16.79, 4.198, 20.922]]}}, {"contact_face": "(110)", "contact_strains_percent": [2.1, -0.5], "area_angstrom2": 104.6, "formula": "Ga24Si125Zr59", "electron_barrier_eV": 0.27, "hole_barrier_eV": 0.85, "interface_energy_J_per_m2": 0.02, "rough_electron_barriers_at_the_semiconductors_upper_and_lower_faces_from_the_field_in_its_middle_eV": [0.38, 0.15], "depth_of_the_deepest_atom_whose_bonding_differs_from_the_bulks_angstrom": 4.0, "k_mesh": [6, 2, 1], "largest_force_eV_per_angstrom": 0.105, "relaxation_settled": true, "thickest_mixed_layer_angstrom": 2.6, "contact_atoms": 83, "contact_atoms_over_3.6_angstrom_from_the_semiconductors": 49, "structure_from_the_learned_potential": {"lattice_angstrom": [[0.0, 5.44, 0.0], [-19.232, 0.0, 0.0], [-3.281, 1.391, 39.201]], "species": ["Ga", "Ga", "Ga", "Ga", "Ga", "Ga", "Ga", "Ga", "Zr", "Zr", "Zr", "Zr", "Zr", "Zr", "Zr", "Zr", "Zr", "Zr", "Si", "Zr", "Si", "Si", "Si", "Si", "Si", "Si", "Si", "Si", "Zr", "Si", "Zr", "Si", "Si", "Zr", "Si", "Si", "Si", "Si", "Si", "Si", "Si", "Si", "Si", "Si", "Si", "Si", "Si", "Si", "Si", "Si", "Si", "Si", "Si", "Si", "Si", "Si", "Si", "Si", "Si", "Si", "Si", "Si", "Si", "Si", "Si", "Si", "Si", "Si", "Si", "Si", "Si", "Si", "Si", "Si", "Si", "Si", "Si", "Si", "Si", "Si", "Si", "Si", "Si", "Si", "Si", "Si", "Si", "Si", "Si", "Si", "Si", "Si", "Si", "Si", "Si", "Si", "Si", "Si", "Si", "Si", "Si", "Si", "Si", "Si", "Si", "Si", "Si", "Si", "Si", "Si", "Si", "Si", "Si", "Si", "Si", "Si", "Si", "Si", "Si", "Si", "Si", "Si", "Si", "Si", "Si", "Si", "Si", "Si", "Si", "Si", "Si", "Si", "Si", "Si", "Si", "Si", "Si", "Si", "Zr", "Si", "Zr", "Si", "Si", "Si", "Si", "Si", "Si", "Si", "Zr", "Zr", "Zr", "Zr", "Zr", "Zr", "Zr", "Si", "Zr", "Zr", "Zr", "Zr", "Ga", "Ga", "Ga", "Ga", "Ga", "Ga", "Ga", "Ga", "Zr", "Zr", "Zr", "Zr", "Zr", "Zr", "Zr", "Zr", "Zr", "Zr", "Zr", "Zr", "Zr", "Zr", "Zr", "Zr", "Ga", "Ga", "Ga", "Ga", "Ga", "Ga", "Ga", "Ga", "Zr", "Zr", "Zr", "Zr", "Zr", "Zr", "Zr", "Zr", "Zr", "Zr", "Zr", "Zr", "Zr", "Zr", "Zr", "Zr"], "cartesian_positions_angstrom": [[-17.525, 2.785, -15.256], [-14.76, 4.506, -15.138], [-7.739, 2.92, -15.15], [-5.239, 4.155, -15.068], [-2.933, 0.074, -14.945], [-0.587, 1.398, -15.007], [-12.416, 0.243, -14.957], [-10.083, 1.546, -14.764], [-7.478, 0.169, -14.477], [-12.554, 2.945, -14.249], [-2.979, 2.78, -14.028], [-17.321, 5.489, -14.19], [-15.604, 2.718, -13.404], [-9.503, 3.995, -12.91], [-4.702, 0.283, -12.69], [-6.33, 2.714, -12.688], [-18.832, 2.753, -12.757], [-1.894, 5.297, -12.241], [-8.763, 1.345, -12.409], [-14.344, 0.073, -12.258], [-11.922, 4.398, -12.017], [-7.192, 5.03, -11.753], [-13.574, 2.789, -11.68], [-16.796, 1.253, -11.681], [-16.745, 4.281, -11.699], [-1.909, 2.557, -11.487], [-4.038, 3.427, -11.472], [-18.718, 5.396, -11.725], [-11.2, 1.496, -11.54], [-5.665, 1.625, -10.07], [-8.205, 2.938, -10.121], [-10.621, 4.317, -10.045], [-3.914, 5.384, -9.843], [-15.545, 2.804, -9.912], [-13.199, 1.385, -9.693], [-15.237, 5.473, -9.486], [-2.048, 1.346, -9.525], [-7.611, 0.223, -9.47], [-19.4, 0.003, -9.466], [-9.847, 1.04, -9.296], [-17.394, 1.128, -9.236], [-5.714, 2.714, -7.864], [-11.5, 4.067, -7.815], [-3.898, 4.164, -7.786], [-13.394, 2.69, -7.71], [-2.033, 2.733, -7.654], [-9.631, 2.686, -7.602], [-0.072, 4.009, -7.656], [-7.62, 4.095, -7.658], [-15.268, 4.117, -7.548], [-17.293, 2.812, -7.594], [-13.418, 1.36, -5.772], [-9.59, 1.326, -5.72], [-5.76, 1.4, -5.846], [-1.967, 1.36, -5.756], [-17.32, 1.354, -5.756], [-11.518, -0.026, -5.836], [-7.66, 0.012, -5.751], [-3.877, 0.002, -5.795], [-0.035, 0.005, -5.778], [-15.364, 0.06, -5.7], [-11.539, 4.08, -3.846], [-7.693, 4.08, -3.846], [-3.846, 4.08, -3.846], [0.0, 4.08, -3.846], [-15.386, 4.08, -3.846], [-9.616, 2.72, -3.846], [-5.77, 2.72, -3.846], [-1.923, 2.72, -3.846], [-17.309, 2.72, -3.846], [-13.462, 2.72, -3.846], [-9.616, 1.36, -1.923], [-5.77, 1.36, -1.923], [-1.923, 1.36, -1.923], [-17.309, 1.36, -1.923], [-13.462, 1.36, -1.923], [-7.693, 0.0, -1.923], [-3.846, 0.0, -1.923], [-19.232, 0.0, -1.923], [-15.386, 0.0, -1.923], [-11.539, 0.0, -1.923], [-7.693, 4.08, 0.0], [-3.846, 4.08, 0.0], [0.0, 4.08, 0.0], [-15.386, 4.08, 0.0], [-11.539, 4.08, 0.0], [-5.77, 2.72, 0.0], [-1.923, 2.72, 0.0], [-17.309, 2.72, 0.0], [-13.462, 2.72, 0.0], [-9.616, 2.72, 0.0], [-5.77, 1.36, 1.923], [-1.923, 1.36, 1.923], [-17.309, 1.36, 1.923], [-13.462, 1.36, 1.923], [-9.616, 1.36, 1.923], [-3.846, 0.0, 1.923], [-19.232, 0.0, 1.923], [-15.386, 0.0, 1.923], [-11.539, 0.0, 1.923], [-7.693, 0.0, 1.923], [-3.846, 4.08, 3.846], [0.0, 4.08, 3.846], [-15.386, 4.08, 3.846], [-11.539, 4.08, 3.846], [-7.693, 4.08, 3.846], [-1.923, 2.72, 3.846], [-17.309, 2.72, 3.846], [-13.462, 2.72, 3.846], [-9.616, 2.72, 3.846], [-5.77, 2.72, 3.846], [-1.929, 1.302, 5.776], [-17.282, 1.369, 5.783], [-13.482, 1.386, 5.756], [-9.628, 1.37, 5.748], [-5.761, 1.333, 5.79], [0.044, -0.013, 5.792], [-15.382, 0.021, 5.754], [-11.565, 0.036, 5.725], [-7.699, 0.006, 5.768], [-3.855, -0.078, 5.842], [-9.68, 2.818, 7.601], [-11.648, 4.126, 7.625], [-13.542, 2.768, 7.651], [-7.68, 4.069, 7.68], [-1.86, 2.663, 7.712], [-5.78, 2.67, 7.737], [-15.378, 4.209, 7.723], [-17.16, 2.684, 7.735], [-3.854, 4.056, 7.853], [-19.136, 3.987, 7.708], [-1.352, 0.427, 8.439], [-9.798, 1.315, 9.369], [-11.784, 0.19, 9.428], [-7.92, 5.391, 9.62], [-13.662, 1.66, 9.709], [-6.243, 1.662, 9.841], [-16.404, 1.8, 9.79], [-0.254, 2.135, 10.108], [-15.118, 5.189, 9.881], [-2.55, 4.288, 10.212], [-18.917, 4.883, 10.024], [-4.704, 0.151, 10.989], [-2.809, 1.56, 11.032], [-7.464, 3.386, 11.132], [-17.485, 3.296, 11.306], [-9.41, 2.214, 11.433], [-12.679, 4.772, 11.409], [-9.998, 4.994, 11.807], [-14.918, 3.173, 11.869], [-16.948, 0.386, 11.992], [-4.986, 3.019, 12.129], [-11.965, 2.236, 12.008], [-6.991, 0.336, 12.289], [-0.785, 0.089, 12.497], [-1.878, 2.769, 12.883], [-3.686, 0.286, 13.575], [-18.376, 2.874, 13.759], [-8.418, 2.912, 13.785], [-13.459, 0.102, 13.797], [-15.836, 1.588, 14.397], [-10.995, 4.11, 14.42], [-13.433, 2.816, 14.419], [-8.672, 0.132, 14.516], [-6.001, 1.636, 14.55], [-18.192, 0.175, 14.605], [-3.773, 3.001, 14.709], [-1.406, 4.31, 14.873], [-11.05, 1.432, 15.435], [-6.138, 4.35, 15.47], [-1.396, 1.554, 15.588], [-15.809, 4.263, 15.451], [-12.629, 4.306, 16.854], [-7.804, 1.624, 16.88], [-3.056, 4.36, 17.11], [-17.426, 1.658, 16.96], [-9.351, 4.102, 16.896], [-4.522, 1.44, 17.01], [-18.881, 4.182, 17.057], [-14.168, 1.412, 16.871], [-10.997, 1.509, 18.403], [-6.186, 4.246, 18.433], [-1.38, 1.514, 18.56], [-15.778, 4.284, 18.432], [-13.382, 2.896, 19.289], [-8.579, 0.167, 19.282], [-3.83, 2.847, 19.401], [-18.149, 0.229, 19.402], [-10.987, 4.229, 19.302], [-6.21, 1.52, 19.354], [-1.368, 4.236, 19.446], [-15.748, 1.575, 19.339], [-13.374, 0.176, 20.24], [-8.581, 2.888, 20.238], [-3.822, 0.122, 20.283], [-18.16, 2.945, 20.262], [-14.974, 3.036, 21.778], [-10.195, 0.3, 21.665], [-5.481, 2.926, 21.792], [-0.568, 0.251, 21.809], [-11.763, 2.808, 21.732], [-6.936, 0.035, 21.752], [-2.239, 2.664, 21.739], [-16.422, 0.17, 21.765], [-13.334, 0.224, 23.141], [-8.572, 2.893, 23.224], [-3.893, 0.081, 23.258], [-18.134, 3.016, 23.107]]}, "structure_relaxed_in_r2scan": {"lattice_angstrom": [[0.0, 5.44, 0.0], [-19.232, 0.0, 0.0], [-3.294, 1.403, 39.075]], "species": ["Ga", "Ga", "Ga", "Ga", "Ga", "Ga", "Ga", "Ga", "Zr", "Zr", "Zr", "Zr", "Zr", "Zr", "Zr", "Zr", "Zr", "Zr", "Si", "Zr", "Si", "Si", "Si", "Si", "Si", "Si", "Si", "Si", "Zr", "Si", "Zr", "Si", "Si", "Zr", "Si", "Si", "Si", "Si", "Si", "Si", "Si", "Si", "Si", "Si", "Si", "Si", "Si", "Si", "Si", "Si", "Si", "Si", "Si", "Si", "Si", "Si", "Si", "Si", "Si", "Si", "Si", "Si", "Si", "Si", "Si", "Si", "Si", "Si", "Si", "Si", "Si", "Si", "Si", "Si", "Si", "Si", "Si", "Si", "Si", "Si", "Si", "Si", "Si", "Si", "Si", "Si", "Si", "Si", "Si", "Si", "Si", "Si", "Si", "Si", "Si", "Si", "Si", "Si", "Si", "Si", "Si", "Si", "Si", "Si", "Si", "Si", "Si", "Si", "Si", "Si", "Si", "Si", "Si", "Si", "Si", "Si", "Si", "Si", "Si", "Si", "Si", "Si", "Si", "Si", "Si", "Si", "Si", "Si", "Si", "Si", "Si", "Si", "Si", "Si", "Si", "Si", "Si", "Si", "Zr", "Si", "Zr", "Si", "Si", "Si", "Si", "Si", "Si", "Si", "Zr", "Zr", "Zr", "Zr", "Zr", "Zr", "Zr", "Si", "Zr", "Zr", "Zr", "Zr", "Ga", "Ga", "Ga", "Ga", "Ga", "Ga", "Ga", "Ga", "Zr", "Zr", "Zr", "Zr", "Zr", "Zr", "Zr", "Zr", "Zr", "Zr", "Zr", "Zr", "Zr", "Zr", "Zr", "Zr", "Ga", "Ga", "Ga", "Ga", "Ga", "Ga", "Ga", "Ga", "Zr", "Zr", "Zr", "Zr", "Zr", "Zr", "Zr", "Zr", "Zr", "Zr", "Zr", "Zr", "Zr", "Zr", "Zr", "Zr"], "cartesian_positions_angstrom": [[-17.512, 2.79, -15.247], [-14.742, 4.543, -15.114], [-7.718, 2.898, -15.146], [-5.244, 4.143, -15.064], [-2.93, 0.074, -14.929], [-0.557, 1.394, -14.968], [-12.391, 0.236, -14.92], [-10.067, 1.525, -14.78], [-7.49, 0.147, -14.466], [-12.533, 2.934, -14.282], [-2.956, 2.785, -14.03], [-17.295, 5.506, -14.185], [-15.579, 2.73, -13.36], [-9.459, 3.976, -12.907], [-4.704, 0.244, -12.714], [-6.329, 2.714, -12.71], [-18.83, 2.806, -12.778], [-1.906, 5.311, -12.206], [-8.759, 1.327, -12.395], [-14.313, 0.073, -12.231], [-11.877, 4.361, -12.009], [-7.184, 5.038, -11.712], [-13.542, 2.783, -11.697], [-16.788, 1.259, -11.684], [-16.73, 4.294, -11.666], [-1.854, 2.595, -11.474], [-4.045, 3.334, -11.464], [-18.721, 5.391, -11.699], [-11.204, 1.471, -11.552], [-5.596, 1.654, -10.14], [-8.139, 2.895, -10.07], [-10.507, 4.298, -10.049], [-3.899, 5.381, -9.874], [-15.498, 2.805, -9.916], [-13.171, 1.373, -9.683], [-15.244, 5.469, -9.518], [-2.055, 1.364, -9.517], [-7.623, 0.199, -9.434], [-19.405, 0.025, -9.433], [-9.87, 1.05, -9.28], [-17.411, 1.164, -9.276], [-5.749, 2.705, -7.879], [-11.494, 4.074, -7.838], [-3.928, 4.166, -7.805], [-13.399, 2.704, -7.714], [-2.055, 2.742, -7.645], [-9.65, 2.678, -7.584], [-0.084, 4.01, -7.644], [-7.633, 4.108, -7.622], [-15.294, 4.117, -7.535], [-17.306, 2.818, -7.598], [-13.409, 1.368, -5.781], [-9.596, 1.323, -5.715], [-5.768, 1.407, -5.853], [-1.98, 1.358, -5.755], [-17.324, 1.358, -5.762], [-11.517, -0.032, -5.84], [-7.66, 0.016, -5.731], [-3.89, -0.002, -5.801], [-0.041, 0.011, -5.775], [-15.36, 0.073, -5.696], [-11.539, 4.08, -3.846], [-7.693, 4.08, -3.846], [-3.846, 4.08, -3.846], [0.0, 4.08, -3.846], [-15.386, 4.08, -3.846], [-9.616, 2.72, -3.846], [-5.77, 2.72, -3.846], [-1.923, 2.72, -3.846], [-17.309, 2.72, -3.846], [-13.462, 2.72, -3.846], [-9.616, 1.36, -1.923], [-5.77, 1.36, -1.923], [-1.923, 1.36, -1.923], [-17.309, 1.36, -1.923], [-13.462, 1.36, -1.923], [-7.693, 0.0, -1.923], [-3.846, 0.0, -1.923], [-19.232, 0.0, -1.923], [-15.386, 0.0, -1.923], [-11.539, 0.0, -1.923], [-7.693, 4.08, 0.0], [-3.846, 4.08, 0.0], [0.0, 4.08, 0.0], [-15.386, 4.08, 0.0], [-11.539, 4.08, 0.0], [-5.77, 2.72, 0.0], [-1.923, 2.72, 0.0], [-17.309, 2.72, 0.0], [-13.462, 2.72, 0.0], [-9.616, 2.72, 0.0], [-5.77, 1.36, 1.923], [-1.923, 1.36, 1.923], [-17.309, 1.36, 1.923], [-13.462, 1.36, 1.923], [-9.616, 1.36, 1.923], [-3.846, 0.0, 1.923], [-19.232, 0.0, 1.923], [-15.386, 0.0, 1.923], [-11.539, 0.0, 1.923], [-7.693, 0.0, 1.923], [-3.846, 4.08, 3.846], [0.0, 4.08, 3.846], [-15.386, 4.08, 3.846], [-11.539, 4.08, 3.846], [-7.693, 4.08, 3.846], [-1.923, 2.72, 3.846], [-17.309, 2.72, 3.846], [-13.462, 2.72, 3.846], [-9.616, 2.72, 3.846], [-5.77, 2.72, 3.846], [-1.913, 1.309, 5.742], [-17.283, 1.366, 5.79], [-13.477, 1.392, 5.766], [-9.63, 1.37, 5.756], [-5.772, 1.328, 5.775], [0.042, -0.029, 5.82], [-15.376, 0.03, 5.746], [-11.562, 0.031, 5.736], [-7.703, -0.001, 5.768], [-3.853, -0.054, 5.822], [-9.663, 2.802, 7.625], [-11.641, 4.116, 7.637], [-13.552, 2.774, 7.663], [-7.662, 4.057, 7.679], [-1.908, 2.761, 7.594], [-5.762, 2.652, 7.718], [-15.381, 4.243, 7.726], [-17.146, 2.698, 7.735], [-3.887, 4.095, 7.821], [-19.108, 4.032, 7.781], [-1.943, 0.871, 8.988], [-9.765, 1.279, 9.385], [-11.788, 0.197, 9.424], [-7.866, 5.377, 9.618], [-13.657, 1.698, 9.757], [-6.189, 1.679, 9.858], [-16.407, 1.88, 9.825], [-0.193, 2.428, 10.264], [-15.098, 5.221, 9.9], [-2.722, 4.193, 10.252], [-19.124, 5.191, 9.845], [-4.811, 0.07, 11.07], [-2.861, 1.47, 11.114], [-7.475, 3.387, 11.159], [-17.397, 3.345, 11.417], [-9.476, 2.288, 11.434], [-12.64, 4.806, 11.414], [-10.032, 5.033, 11.84], [-14.848, 3.199, 11.949], [-16.914, 0.454, 12.021], [-5.056, 2.956, 12.213], [-11.97, 2.263, 12.09], [-7.064, 0.347, 12.321], [-0.718, 0.046, 12.416], [-1.77, 2.751, 12.861], [-3.67, 0.222, 13.582], [-18.324, 2.866, 13.806], [-8.4, 2.919, 13.778], [-13.448, 0.132, 13.8], [-15.822, 1.583, 14.44], [-10.987, 4.135, 14.44], [-13.427, 2.842, 14.501], [-8.653, 0.139, 14.559], [-6.018, 1.597, 14.582], [-18.194, 0.16, 14.623], [-3.747, 2.954, 14.718], [-1.384, 4.315, 14.85], [-11.037, 1.444, 15.439], [-6.133, 4.316, 15.453], [-1.37, 1.554, 15.57], [-15.783, 4.284, 15.457], [-12.611, 4.33, 16.851], [-7.799, 1.62, 16.879], [-3.023, 4.341, 17.07], [-17.405, 1.661, 16.944], [-9.353, 4.083, 16.9], [-4.5, 1.394, 16.972], [-18.898, 4.148, 17.036], [-14.164, 1.392, 16.882], [-10.978, 1.505, 18.377], [-6.168, 4.234, 18.396], [-1.377, 1.527, 18.504], [-15.778, 4.281, 18.4], [-13.377, 2.89, 19.242], [-8.556, 0.163, 19.249], [-3.83, 2.833, 19.349], [-18.165, 0.212, 19.342], [-10.992, 4.22, 19.264], [-6.19, 1.505, 19.297], [-1.346, 4.252, 19.397], [-15.751, 1.575, 19.303], [-13.38, 0.164, 20.155], [-8.586, 2.885, 20.174], [-3.798, 0.11, 20.238], [-18.153, 2.919, 20.207], [-14.968, 3.048, 21.683], [-10.202, 0.291, 21.578], [-5.468, 2.92, 21.72], [-0.558, 0.28, 21.729], [-11.765, 2.787, 21.644], [-6.924, 0.009, 21.674], [-2.204, 2.658, 21.634], [-16.432, 0.142, 21.666], [-13.323, 0.215, 23.012], [-8.552, 2.885, 23.126], [-3.897, 0.113, 23.186], [-18.171, 3.072, 23.01]]}}, {"contact_face": "(112)", "contact_strains_percent": [1.4, -0.4], "area_angstrom2": 104.6, "formula": "Ga21Si130Zr51", "electron_barrier_eV": 0.26, "hole_barrier_eV": 0.86, "interface_energy_J_per_m2": 0.05, "rough_electron_barriers_at_the_semiconductors_upper_and_lower_faces_from_the_field_in_its_middle_eV": [0.1, 0.42], "depth_of_the_deepest_atom_whose_bonding_differs_from_the_bulks_angstrom": 3.9, "k_mesh": [6, 2, 1], "largest_force_eV_per_angstrom": 0.071, "relaxation_settled": true, "thickest_mixed_layer_angstrom": 2.4, "contact_atoms": 72, "contact_atoms_over_3.6_angstrom_from_the_semiconductors": 39, "structure_from_the_learned_potential": {"lattice_angstrom": [[0.0, 5.44, 0.0], [-19.232, 0.0, 0.0], [-8.717, 1.12, 37.771]], "species": ["Zr", "Zr", "Zr", "Zr", "Zr", "Ga", "Ga", "Ga", "Zr", "Ga", "Zr", "Zr", "Zr", "Zr", "Si", "Si", "Zr", "Zr", "Si", "Si", "Zr", "Si", "Si", "Si", "Si", "Si", "Si", "Zr", "Si", "Si", "Si", "Si", "Si", "Si", "Si", "Si", "Si", "Si", "Si", "Si", "Si", "Si", "Si", "Si", "Si", "Si", "Si", "Si", "Si", "Si", "Si", "Si", "Si", "Si", "Si", "Si", "Si", "Si", "Si", "Si", "Si", "Si", "Si", "Si", "Si", "Si", "Si", "Si", "Si", "Si", "Si", "Si", "Si", "Si", "Si", "Si", "Si", "Si", "Si", "Si", "Si", "Si", "Si", "Si", "Si", "Si", "Si", "Si", "Si", "Si", "Si", "Si", "Si", "Si", "Si", "Si", "Si", "Si", "Si", "Si", "Si", "Si", "Si", "Si", "Si", "Si", "Si", "Si", "Si", "Si", "Si", "Si", "Si", "Si", "Si", "Si", "Si", "Si", "Si", "Si", "Si", "Si", "Si", "Si", "Si", "Si", "Si", "Si", "Si", "Si", "Si", "Si", "Si", "Si", "Si", "Zr", "Si", "Si", "Si", "Zr", "Si", "Si", "Si", "Si", "Zr", "Zr", "Si", "Si", "Si", "Zr", "Si", "Si", "Si", "Zr", "Zr", "Ga", "Zr", "Zr", "Zr", "Zr", "Ga", "Ga", "Ga", "Ga", "Zr", "Zr", "Zr", "Zr", "Zr", "Zr", "Zr", "Zr", "Ga", "Ga", "Ga", "Ga", "Zr", "Zr", "Zr", "Zr", "Zr", "Zr", "Zr", "Zr", "Ga", "Ga", "Ga", "Ga", "Zr", "Zr", "Zr", "Zr", "Zr", "Zr", "Zr", "Zr", "Ga", "Ga", "Ga", "Ga", "Zr", "Zr"], "cartesian_positions_angstrom": [[-5.395, 0.393, -15.62], [-14.997, 0.465, -15.528], [-10.155, 1.941, -14.906], [-0.665, 1.991, -14.874], [-6.948, 3.207, -14.176], [-17.392, 0.557, -14.007], [-7.785, 0.463, -14.077], [-12.571, 0.527, -14.006], [-3.97, 3.281, -13.98], [-3.026, 0.566, -13.947], [-13.39, 3.282, -13.792], [-16.652, 3.306, -13.857], [-10.171, 4.531, -13.212], [-0.615, 4.631, -13.183], [-18.831, 2.073, -12.436], [-10.98, 1.809, -12.391], [-5.41, 0.458, -12.384], [-14.958, 0.731, -12.187], [-2.116, 2.37, -12.203], [-7.822, 4.518, -11.761], [-8.389, 1.833, -11.734], [-2.998, 4.613, -11.787], [-5.751, 3.169, -11.722], [-15.197, 3.48, -11.579], [-12.503, 4.77, -11.603], [-17.458, 4.7, -11.666], [-12.88, 2.397, -11.249], [-17.15, 2.001, -10.319], [-2.109, 1.673, -9.88], [-19.565, 0.5, -10.798], [-3.885, 0.159, -9.804], [-5.889, 1.582, -9.794], [-15.506, 5.164, -9.659], [-7.788, 0.103, -9.601], [-9.836, 1.37, -9.585], [-11.634, 5.327, -9.481], [-13.56, 1.203, -9.413], [-17.993, -0.46, -9.383], [0.141, 4.016, -7.575], [-3.847, 4.221, -7.827], [-1.9, 2.872, -7.858], [-7.711, 4.102, -7.74], [-15.428, 3.987, -7.603], [-5.737, 2.806, -7.77], [-9.623, 2.694, -7.673], [-13.518, 2.668, -7.592], [-11.573, 3.97, -7.621], [-17.294, 2.535, -7.64], [-13.467, 1.314, -5.711], [-9.602, 1.347, -5.753], [-5.762, 1.404, -5.824], [-1.93, 1.444, -5.873], [-17.296, 1.297, -5.697], [-11.532, -0.016, -5.764], [-7.674, 0.008, -5.788], [-3.841, 0.041, -5.814], [-0.026, 0.032, -5.748], [-15.385, -0.022, -5.741], [-11.539, 4.08, -3.846], [-7.693, 4.08, -3.846], [-3.846, 4.08, -3.846], [0.0, 4.08, -3.846], [-15.386, 4.08, -3.846], [-9.616, 2.72, -3.846], [-5.77, 2.72, -3.846], [-1.923, 2.72, -3.846], [-17.309, 2.72, -3.846], [-13.462, 2.72, -3.846], [-9.616, 1.36, -1.923], [-5.77, 1.36, -1.923], [-1.923, 1.36, -1.923], [-17.309, 1.36, -1.923], [-13.462, 1.36, -1.923], [-7.693, 0.0, -1.923], [-3.846, 0.0, -1.923], [-19.232, 0.0, -1.923], [-15.386, 0.0, -1.923], [-11.539, 0.0, -1.923], [-7.693, 4.08, 0.0], [-3.846, 4.08, 0.0], [0.0, 4.08, 0.0], [-15.386, 4.08, 0.0], [-11.539, 4.08, 0.0], [-5.77, 2.72, 0.0], [-1.923, 2.72, 0.0], [-17.309, 2.72, 0.0], [-13.462, 2.72, 0.0], [-9.616, 2.72, 0.0], [-5.77, 1.36, 1.923], [-1.923, 1.36, 1.923], [-17.309, 1.36, 1.923], [-13.462, 1.36, 1.923], [-9.616, 1.36, 1.923], [-3.846, 0.0, 1.923], [-19.232, 0.0, 1.923], [-15.386, 0.0, 1.923], [-11.539, 0.0, 1.923], [-7.693, 0.0, 1.923], [-3.846, 4.08, 3.846], [0.0, 4.08, 3.846], [-15.386, 4.08, 3.846], [-11.539, 4.08, 3.846], [-7.693, 4.08, 3.846], [-1.923, 2.72, 3.846], [-17.309, 2.72, 3.846], [-13.462, 2.72, 3.846], [-9.616, 2.72, 3.846], [-5.77, 2.72, 3.846], [-1.963, 1.362, 5.791], [-17.337, 1.35, 5.724], [-13.475, 1.398, 5.819], [-9.609, 1.332, 5.746], [-5.716, 1.319, 5.755], [-0.047, 0.027, 5.742], [-15.395, 0.063, 5.717], [-11.559, 0.008, 5.756], [-7.653, -0.002, 5.789], [-3.832, -0.071, 5.831], [-7.596, 3.992, 7.658], [-19.278, 4.082, 7.62], [-17.328, 2.81, 7.536], [-11.614, 4.056, 7.656], [-15.422, 4.247, 7.653], [-1.917, 2.675, 7.76], [-13.578, 2.767, 7.766], [-5.708, 2.579, 7.722], [-3.837, 4.028, 7.829], [-9.6, 2.779, 7.608], [-9.296, 1.24, 9.33], [-11.533, 0.36, 9.187], [-19.237, 5.29, 9.61], [-1.878, 1.369, 9.739], [-5.658, 1.221, 9.699], [-17.907, 1.674, 9.477], [-7.122, 4.777, 9.806], [-15.602, 2.829, 9.895], [-13.306, 1.588, 9.951], [-3.704, 5.338, 9.852], [-15.226, 5.527, 9.852], [-9.911, 4.047, 10.36], [-10.291, 1.522, 11.409], [-18.555, 3.248, 11.03], [-5.877, 3.189, 11.054], [-12.214, 5.326, 11.556], [-7.696, 1.234, 11.711], [-17.2, 0.146, 11.803], [-11.971, 2.947, 11.959], [-1.964, 2.57, 11.901], [-3.902, 4.072, 11.94], [-1.251, 5.26, 12.016], [-14.625, 4.24, 12.056], [-7.916, 4.016, 12.098], [-16.597, 2.852, 12.4], [-14.174, 1.482, 12.676], [-4.473, 1.312, 12.634], [-10.119, -0.207, 13.028], [-19.013, 2.772, 13.669], [-9.477, 2.67, 13.801], [-6.042, 4.029, 13.936], [-12.633, 4.157, 14.298], [-16.554, 1.409, 14.429], [-2.132, 1.313, 14.324], [-6.854, 1.37, 14.397], [-11.83, 1.424, 14.52], [-2.924, 4.032, 14.461], [-15.694, 4.155, 14.565], [-18.958, 5.368, 15.071], [-9.274, -0.029, 15.492], [-14.164, 1.532, 16.039], [-4.498, 1.527, 15.938], [-17.522, 2.824, 16.746], [-7.778, 2.755, 16.745], [-11.767, 0.062, 16.789], [-2.124, 0.078, 16.747], [-16.591, 0.119, 16.789], [-6.778, 0.007, 16.673], [-10.79, 2.79, 16.804], [-1.206, 2.776, 16.719], [-14.148, 4.101, 17.46], [-4.465, 4.056, 17.485], [-9.286, 0.238, 18.434], [-18.975, 0.243, 18.351], [-12.675, 1.534, 19.099], [-3.042, 1.516, 19.128], [-6.863, 4.231, 19.101], [-16.546, 4.243, 19.064], [-11.724, 4.257, 19.103], [-2.123, 4.24, 19.094], [-5.934, 1.511, 19.09], [-15.603, 1.521, 19.048], [-9.298, 2.812, 19.8], [-18.955, 2.802, 19.765], [-4.495, 4.431, 20.79], [-14.134, 4.398, 20.688], [-7.841, 0.274, 21.417], [-17.491, 0.215, 21.396], [-2.107, 2.999, 21.454], [-11.753, 3.003, 21.419], [-6.896, 2.999, 21.453], [-16.513, 2.916, 21.324], [-1.164, 0.253, 21.421], [-10.798, 0.286, 21.445]]}, "structure_relaxed_in_r2scan": {"lattice_angstrom": [[0.0, 5.44, 0.0], [-19.232, 0.0, 0.0], [-8.686, 0.952, 37.779]], "species": ["Zr", "Zr", "Zr", "Zr", "Zr", "Ga", "Ga", "Ga", "Zr", "Ga", "Zr", "Zr", "Zr", "Zr", "Si", "Si", "Zr", "Zr", "Si", "Si", "Zr", "Si", "Si", "Si", "Si", "Si", "Si", "Zr", "Si", "Si", "Si", "Si", "Si", "Si", "Si", "Si", "Si", "Si", "Si", "Si", "Si", "Si", "Si", "Si", "Si", "Si", "Si", "Si", "Si", "Si", "Si", "Si", "Si", "Si", "Si", "Si", "Si", "Si", "Si", "Si", "Si", "Si", "Si", "Si", "Si", "Si", "Si", "Si", "Si", "Si", "Si", "Si", "Si", "Si", "Si", "Si", "Si", "Si", "Si", "Si", "Si", "Si", "Si", "Si", "Si", "Si", "Si", "Si", "Si", "Si", "Si", "Si", "Si", "Si", "Si", "Si", "Si", "Si", "Si", "Si", "Si", "Si", "Si", "Si", "Si", "Si", "Si", "Si", "Si", "Si", "Si", "Si", "Si", "Si", "Si", "Si", "Si", "Si", "Si", "Si", "Si", "Si", "Si", "Si", "Si", "Si", "Si", "Si", "Si", "Si", "Si", "Si", "Si", "Si", "Si", "Zr", "Si", "Si", "Si", "Zr", "Si", "Si", "Si", "Si", "Zr", "Zr", "Si", "Si", "Si", "Zr", "Si", "Si", "Si", "Zr", "Zr", "Ga", "Zr", "Zr", "Zr", "Zr", "Ga", "Ga", "Ga", "Ga", "Zr", "Zr", "Zr", "Zr", "Zr", "Zr", "Zr", "Zr", "Ga", "Ga", "Ga", "Ga", "Zr", "Zr", "Zr", "Zr", "Zr", "Zr", "Zr", "Zr", "Ga", "Ga", "Ga", "Ga", "Zr", "Zr", "Zr", "Zr", "Zr", "Zr", "Zr", "Zr", "Ga", "Ga", "Ga", "Ga", "Zr", "Zr"], "cartesian_positions_angstrom": [[-5.438, 0.431, -15.614], [-15.042, 0.53, -15.493], [-10.162, 1.954, -14.883], [-0.729, 1.966, -14.849], [-6.986, 3.188, -14.159], [-17.424, 0.558, -14.029], [-7.802, 0.452, -14.058], [-12.615, 0.532, -14.042], [-4.015, 3.245, -13.976], [-3.082, 0.514, -13.959], [-13.415, 3.275, -13.789], [-16.691, 3.317, -13.829], [-10.21, 4.519, -13.234], [-0.645, 4.614, -13.157], [-18.823, 2.018, -12.477], [-11.024, 1.765, -12.383], [-5.451, 0.447, -12.345], [-14.96, 0.765, -12.133], [-2.2, 2.318, -12.21], [-7.884, 4.498, -11.765], [-8.436, 1.83, -11.725], [-3.025, 4.583, -11.777], [-5.782, 3.148, -11.723], [-15.209, 3.494, -11.581], [-12.543, 4.803, -11.611], [-17.448, 4.76, -11.66], [-12.884, 2.45, -11.205], [-17.203, 2.052, -10.328], [-2.101, 1.661, -9.872], [-19.58, 0.473, -10.819], [-3.876, 0.148, -9.787], [-5.868, 1.623, -9.783], [-15.541, 5.136, -9.678], [-7.746, 0.108, -9.61], [-9.809, 1.34, -9.555], [-11.591, 5.284, -9.494], [-13.524, 1.141, -9.427], [-17.965, -0.389, -9.34], [0.139, 4.037, -7.573], [-3.845, 4.221, -7.811], [-1.892, 2.879, -7.851], [-7.7, 4.103, -7.74], [-15.421, 3.98, -7.617], [-5.73, 2.799, -7.749], [-9.607, 2.677, -7.667], [-13.527, 2.633, -7.609], [-11.575, 3.935, -7.625], [-17.307, 2.549, -7.64], [-13.465, 1.305, -5.709], [-9.598, 1.34, -5.749], [-5.757, 1.397, -5.814], [-1.926, 1.448, -5.868], [-17.287, 1.302, -5.703], [-11.53, -0.026, -5.777], [-7.668, 0.004, -5.786], [-3.831, 0.044, -5.806], [-0.024, 0.04, -5.742], [-15.377, -0.036, -5.749], [-11.539, 4.08, -3.846], [-7.693, 4.08, -3.846], [-3.846, 4.08, -3.846], [0.0, 4.08, -3.846], [-15.386, 4.08, -3.846], [-9.616, 2.72, -3.846], [-5.77, 2.72, -3.846], [-1.923, 2.72, -3.846], [-17.309, 2.72, -3.846], [-13.462, 2.72, -3.846], [-9.616, 1.36, -1.923], [-5.77, 1.36, -1.923], [-1.923, 1.36, -1.923], [-17.309, 1.36, -1.923], [-13.462, 1.36, -1.923], [-7.693, 0.0, -1.923], [-3.846, 0.0, -1.923], [-19.232, 0.0, -1.923], [-15.386, 0.0, -1.923], [-11.539, 0.0, -1.923], [-7.693, 4.08, 0.0], [-3.846, 4.08, 0.0], [0.0, 4.08, 0.0], [-15.386, 4.08, 0.0], [-11.539, 4.08, 0.0], [-5.77, 2.72, 0.0], [-1.923, 2.72, 0.0], [-17.309, 2.72, 0.0], [-13.462, 2.72, 0.0], [-9.616, 2.72, 0.0], [-5.77, 1.36, 1.923], [-1.923, 1.36, 1.923], [-17.309, 1.36, 1.923], [-13.462, 1.36, 1.923], [-9.616, 1.36, 1.923], [-3.846, 0.0, 1.923], [-19.232, 0.0, 1.923], [-15.386, 0.0, 1.923], [-11.539, 0.0, 1.923], [-7.693, 0.0, 1.923], [-3.846, 4.08, 3.846], [0.0, 4.08, 3.846], [-15.386, 4.08, 3.846], [-11.539, 4.08, 3.846], [-7.693, 4.08, 3.846], [-1.923, 2.72, 3.846], [-17.309, 2.72, 3.846], [-13.462, 2.72, 3.846], [-9.616, 2.72, 3.846], [-5.77, 2.72, 3.846], [-1.952, 1.367, 5.79], [-17.33, 1.36, 5.743], [-13.46, 1.402, 5.806], [-9.611, 1.337, 5.752], [-5.71, 1.339, 5.767], [-0.033, 0.029, 5.739], [-15.386, 0.069, 5.727], [-11.552, 0.002, 5.757], [-7.647, 0.012, 5.789], [-3.826, -0.055, 5.826], [-7.6, 4.014, 7.665], [-19.247, 4.097, 7.622], [-17.301, 2.804, 7.562], [-11.616, 4.067, 7.666], [-15.381, 4.235, 7.651], [-1.911, 2.71, 7.738], [-13.554, 2.746, 7.744], [-5.696, 2.61, 7.738], [-3.824, 4.074, 7.833], [-9.597, 2.77, 7.62], [-9.214, 1.247, 9.342], [-11.477, 0.432, 9.137], [-19.188, 5.321, 9.601], [-1.826, 1.442, 9.737], [-5.65, 1.245, 9.7], [-17.988, 1.82, 9.587], [-7.127, 4.819, 9.807], [-15.528, 2.778, 9.854], [-13.26, 1.578, 9.98], [-3.667, 5.395, 9.852], [-15.187, 5.482, 9.897], [-9.928, 4.125, 10.409], [-10.232, 1.522, 11.422], [-18.853, 3.352, 11.069], [-5.919, 3.222, 11.057], [-12.221, 5.339, 11.59], [-7.667, 1.228, 11.748], [-17.239, 0.16, 11.756], [-11.979, 2.935, 11.922], [-1.992, 2.655, 11.96], [-3.946, 4.155, 11.968], [-1.374, 5.365, 11.957], [-14.688, 4.244, 12.038], [-7.915, 4.031, 12.163], [-16.693, 2.883, 12.287], [-14.228, 1.499, 12.663], [-4.473, 1.388, 12.682], [-10.16, -0.182, 13.075], [-19.02, 2.897, 13.687], [-9.476, 2.707, 13.809], [-6.036, 4.111, 14.009], [-12.689, 4.151, 14.276], [-16.601, 1.448, 14.347], [-2.116, 1.409, 14.317], [-6.84, 1.436, 14.427], [-11.87, 1.441, 14.506], [-2.95, 4.148, 14.455], [-15.741, 4.2, 14.514], [-18.969, 5.45, 15.092], [-9.247, 0.018, 15.485], [-14.213, 1.522, 15.998], [-4.45, 1.551, 15.968], [-17.533, 2.794, 16.729], [-7.777, 2.798, 16.759], [-11.783, 0.066, 16.749], [-2.113, 0.082, 16.778], [-16.606, 0.082, 16.781], [-6.766, 0.051, 16.697], [-10.803, 2.809, 16.786], [-1.212, 2.794, 16.742], [-14.157, 4.074, 17.426], [-4.47, 4.051, 17.492], [-9.303, 0.212, 18.411], [-18.967, 0.2, 18.371], [-12.692, 1.48, 19.08], [-3.034, 1.459, 19.154], [-6.86, 4.186, 19.114], [-16.548, 4.16, 19.056], [-11.744, 4.203, 19.096], [-2.119, 4.184, 19.11], [-5.932, 1.472, 19.109], [-15.618, 1.444, 19.049], [-9.312, 2.745, 19.833], [-18.948, 2.713, 19.79], [-4.493, 4.329, 20.793], [-14.144, 4.282, 20.692], [-7.85, 0.134, 21.418], [-17.477, 0.089, 21.407], [-2.107, 2.875, 21.488], [-11.773, 2.885, 21.409], [-6.904, 2.874, 21.474], [-16.503, 2.798, 21.334], [-1.146, 0.115, 21.434], [-10.81, 0.161, 21.449]]}}], "notes_on_the_results": {"notes": ["at electron barriers under 0.11 eV the Fermi level is inside r²SCAN's own conduction band, whose electrons may hold the barrier up", "in all of its cells the two crystals have mixed, so the interface isn't abrupt: the barrier there is that of the mixed layer found, and not of the contact's own crystal and face, and the interface energy includes the heat of that reaction, as far as this thin cell and short search let it go", "the search could add or remove atoms at the chemical potentials given, as if from a reservoir, and the interface energy includes what that gained; had the two crystals been their only source, with pure elements left over, the same cells would give 0.33 J/m², or less if those elements reacted in turn"]}, "run_times": ["structure search with the learned potential PET-MAD, 6 runs (154 to 208 atoms): 471 to 933 s each on 16 vCPUs (AMD EPYC, Intel Xeon).", "r²SCAN relaxation in our DFT code, 4 runs (198 to 208 atoms): 258 to 702 s each on 16 vCPUs (AMD EPYC, Intel Xeon).", "r²SCAN single point in our DFT code (198 atoms): 1,310 s on 16 vCPUs (Intel Xeon).", "r²SCAN single point in our DFT code (198 atoms): 297 s on 16 vCPUs (AMD EPYC).", "r²SCAN single point in our DFT code, 2 runs (202 to 208 atoms): 152 to 206 s each on 60 vCPUs (AMD EPYC)."]}